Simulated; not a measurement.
{"formula": "BiCrO4Cl", "space_group": "C2/m", "property": "electric field gradients and quadrupole couplings", "method": {"name": "r²SCAN", "program": "dft", "known_error": "In our tests on 74 crystals, 83 quadrupole couplings of various elements lay typically 10% from the measured ones, and within 25% four times in five, though small ones can be far off."}, "notes": ["The gradients are for atoms at rest. Vzz is the tensor's principal value of largest size. A coupling is the size of eQVzz/h, for the isotope's tabulated quadrupole moment Q (Stone, IAEA, INDC(NDS)-0833, 2021, and for Bi arXiv:2503.19488). A site's number counts its element's sites in the structure's order. The gradients are calculated with harder PAW data than usual, which can change the gradients at elements other than Bi by about a tenth.", "Spin–orbit coupling is left out, which can move the gradients at and beside Bi. In our tests it moved some heavy elements' by next to nothing, and Bi's in Bi₂Se₃ by over half.", "The remaining notes are on the crystal's structure and ground state.", "With spin–orbit coupling a gap in r²SCAN is usually too narrow, so it needn't be nearer the real one than the gap without."], "caution": "Some of these results are doubtful; see the notes after them.", "structure": {"cell": {"a": 10.165, "b": 7.238, "c": 6.764, "beta": 105}, "sites": [["Bi", "4i", 0.216, 0, 0.1339], ["Cr", "4i", 0.3609, 0, 0.7282], ["Cl", "4i", 0.0176, 0, 0.7607], ["O", "4i", 0.2779, 0, 0.4867], ["O", "4i", 0.4782, 0, 0.2494], ["O", "8j", 0.1835, 0.319, 0.1507]], "relaxed_in": "r²SCAN", "starting_structure": "a calculated one from the Alexandria database"}, "values": {"sites": {"Bi": {"Vzz_1e21_V_per_m2": -11.9, "asymmetry": 0.33, "Vzz_axis": "at 75° to its shortest bond (to O)", "isotope": "209Bi", "quadrupole_coupling_size_MHz": 121, "highest_NQR_line_MHz": 20.0}, "Cr": {"Vzz_1e21_V_per_m2": 2.48, "asymmetry": 0.63, "isotope": "53Cr", "quadrupole_coupling_size_MHz": 9.0, "highest_NQR_line_MHz": 4.79}, "Cl": {"Vzz_1e21_V_per_m2": 9.71, "asymmetry": 0.95, "isotope": "35Cl", "quadrupole_coupling_size_MHz": 19.2, "highest_NQR_line_MHz": 10.9}, "O1": {"Vzz_1e21_V_per_m2": 5.75, "asymmetry": 0.61, "isotope": "17O", "quadrupole_coupling_size_MHz": 3.56, "highest_NQR_line_MHz": 1.0}, "O2": {"Vzz_1e21_V_per_m2": 3.62, "asymmetry": 0.51, "isotope": "17O", "quadrupole_coupling_size_MHz": 2.24, "highest_NQR_line_MHz": 0.642}, "O3": {"Vzz_1e21_V_per_m2": -5.3, "asymmetry": 0.97, "isotope": "17O", "quadrupole_coupling_size_MHz": 3.28, "highest_NQR_line_MHz": 0.873}}}, "ground_state": {"method": "r²SCAN", "program": "dft", "energy_above_hull_meV_per_atom": 0, "magnetic_order": "none"}, "notes_on_the_results": {"notes": ["By Löwdin's projections, Bi's p orbital along the axis of Vzz holds 0.54 electrons, and the two across it 0.49 each on average. These counts move charge from anions to cations, so they compare only between sites with like neighbours, and to about 0.03 electron. In our tests an imbalance of under 0.2 electron followed the gradient poorly.", "Where the asymmetry is near 1, Vzz's sign and axis say little.", "The remaining notes are on the crystal's structure and ground state.", "Without spin–orbit coupling, a wide gap in r²SCAN of an oxide of Bi is typically within about 10% of the measured edge of absorption."]}, "run_times": {"this_property": ["r²SCAN single point with electric field gradients (14 atoms, 180 k-points, 800 eV cutoff): 9 s on 16 vCPUs (AMD EPYC).", "r²SCAN single point (14 atoms, 180 k-points): 5 s on 16 vCPUs (AMD EPYC).", "Together these used 3.7 vCPU-minutes."]}}